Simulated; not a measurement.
{"formula": "Ba8AgZn2", "space_group": "C2/m", "property": "magnetic moments under pressure", "method": {"name": "r²SCAN, from cells of slightly less and more volume with the shape and atoms relaxed, at 0 K", "program": "dft", "known_error": "In our tests of r²SCAN on three strongly magnetic metals, the net moment's fall with pressure was within 12% of the measured one in two of them, but three times too small in YFe₂, and in 29 crystals whose d ln m/d ln V was 1 or more, another meta-GGA found no magnetic order in half, and typically differed by a factor of two in the rest."}, "notes": ["The remaining notes are on the crystal's structure and ground state.", "r²SCAN can give a metal moments that are too large, or that the real one lacks, and can choose the wrong order."], "caution": "Some of these results are doubtful; see the notes after them.", "values": {"log_moment_slope_with_log_volume": 3.43, "hydrostatic_bulk_modulus_GPa": 11.8}, "structure": {"cell": {"a": 21.391, "b": 5.871, "c": 8.076, "beta": 102.93}, "sites": [["Ba", "4i", 0.0915, 0, 0.4289], ["Ba", "4i", 0.167, 0, 0.9712], ["Ba", "4i", 0.2882, 0, 0.6668], ["Ba", "4i", 0.4577, 0, 0.1974], ["Ag", "2a", 0, 0, 0], ["Zn", "4i", 0.3074, 0, 0.269]], "relaxed_in": "r²SCAN", "starting_structure": "a calculated one from the Alexandria database"}, "ground_state": {"method": "r²SCAN", "program": "dft", "energy_above_hull_meV_per_atom": 50, "magnetic_order": "ferromagnetic", "kind_of_order_is_decided_in_this_method": false}, "notes_on_the_results": {"notes": ["With 2% less and more volume (steps of 0.02 in ln V), and the shape and atoms relaxed, in the same magnetic order, the pressure changes by +0.24 and −0.23 GPa, which is a bulk modulus of 11.8 GPa. Each 1% of volume changes a by 0.45%, b by 0.25% and c by 0.21%, and the angles too.", "The integral of the spin density's size, which is 0.20 μB per atom, changes by −7.28% when squeezed and by +6.44% when stretched, so d ln m/d ln V is 3.43. The net moment changes by −0.096 and +0.064 μB per formula unit.", "Its elastic constants didn't settle whether the structure is mechanically stable, and these results are for it with its symmetry kept.", "The remaining notes are on the crystal's structure and ground state.", "The magnetic order is undecided, since no order with opposed spins was tried."]}, "run_times": {"this_property": ["r²SCAN relaxation in a fixed cell, 9 runs (11 atoms, 200 k-points, spin-polarised): from 82 s to 3.2 min (both of those: 3 steps) on 16 vCPUs, summing to 21 min."]}}